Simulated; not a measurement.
{"formula": "MoO2", "space_group": "R3m", "property": "electric field gradients and quadrupole couplings", "method": {"name": "r²SCAN+U+rVV10 (U = 2.7 eV on Mo)", "program": "dft", "known_error": "In our tests on 74 crystals, none a known magnet or with a U, 83 quadrupole couplings lay typically 10% from the measured ones, but small ones can be far off, and in four salts with nearly degenerate d orbitals Fe's Mössbauer splittings were mostly 1.6 to 3 times too large."}, "notes": ["The gradients are for atoms at rest. Vzz is the tensor's principal value of largest size. A coupling is the size of eQVzz/h, for the isotope's tabulated quadrupole moment Q (Stone, IAEA, INDC(NDS)-0833, 2021). A site's number counts its element's sites in the structure's order.", "The remaining notes are on the crystal's structure and ground state.", "In our tests on oxides, the gap in r²SCAN with a U missed measured ones by 0.5 eV on average, and was about as often too wide as too narrow."], "structure": {"cell": {"a": 2.807, "c": 14.768}, "sites": [["Mo", "3a", 0, 0, 0], ["O", "3a", 0, 0, 0.2512], ["O", "3a", 0, 0, 0.4155]], "relaxed_in": "r²SCAN+U+rVV10 (U = 2.7 eV on Mo)", "starting_structure": "a calculated one from the Open Quantum Materials Database"}, "values": {"sites": {"Mo": {"Vzz_1e21_V_per_m2": -2.39, "asymmetry": 0.0, "isotope": "95Mo", "quadrupole_coupling_size_MHz": 1.27, "highest_NQR_line_MHz": 0.382}, "O1": {"Vzz_1e21_V_per_m2": -4.27, "asymmetry": 0.0, "Vzz_axis": "along c", "isotope": "17O", "quadrupole_coupling_size_MHz": 2.64, "highest_NQR_line_MHz": 0.793}, "O2": {"Vzz_1e21_V_per_m2": -4.24, "asymmetry": 0.0, "Vzz_axis": "along c", "isotope": "17O", "quadrupole_coupling_size_MHz": 2.63, "highest_NQR_line_MHz": 0.788}}}, "ground_state": {"method": "r²SCAN+U+rVV10", "program": "dft", "energy_above_hull_meV_per_atom": 299, "magnetic_order": "none"}, "notes_on_the_results": {"notes": ["By Löwdin's projections, O1's p orbital along the axis of Vzz holds 1.66 electrons, and the two across it 1.55 each on average; O2's p orbital along the axis of Vzz holds 1.66 electrons, and the two across it 1.55 each on average. These counts move charge from anions to cations, so they compare only between sites with like neighbours, and to about 0.03 electron. In our tests an imbalance of under 0.2 electron followed the gradient poorly.", "The remaining notes are on the crystal's structure and ground state.", "The crystal lies 299 meV per atom above another structure of this formula, one from the Materials Project in space group P4_2/mnm."]}, "run_times": {"this_property": ["r²SCAN+U+rVV10 single point with electric field gradients (3 atoms, 1,323 k-points): 9 s on 4 vCPUs (AMD EPYC).", "r²SCAN+U+rVV10 single point (3 atoms, 1,323 k-points): 6 s on 4 vCPUs (AMD EPYC).", "Together these used 60 vCPU-seconds."]}}